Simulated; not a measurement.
{"formula": "LiCuGeF6", "space_group": "P-31c", "property": "relaxed structure and formation energy", "method": {"name": "r²SCAN", "program": "dft", "known_error": "On oxides and halides in our tests, it missed measured formation enthalpies by 0.07 eV per atom and volumes by 1% on average. Its competing phases and elements may have used any of our builds. Put on one zero, their energies agreed within 0.13 meV per atom in nine of ten, but about one magnetic run in fifty ended in another state."}, "notes": ["A learned potential took the relaxation's first steps, and DFT finished it. No distortion of lower symmetry was looked for, except any that an order of spins or orbitals brings, so the crystal may be unstable against one.", "The hull is built from a list of measured and predicted phases of these elements, in the same method. Most of those were relaxed by a learned potential and then loosely by DFT, which in a few left the potential's cell as it was.", "In our tests the cohesive energies of 22 transition metals missed by 0.4 eV per atom on average, and a compound carries its elements' errors in proportion.", "The formation energy is relative to bcc Li, fcc Cu, diamond Ge and F₂ molecules.", "Our list of phases has no other structure of this formula, so none was compared.", "r²SCAN puts Cu's and Ag's filled d levels too high, so such a compound's gap is typically 1 to 2 eV too narrow, and can close."], "caution": "Some of these results are doubtful; see the notes after them.", "structure": {"cell": {"a": 5.036, "c": 9.265}, "sites": [["Li", "2c", "1/3", "2/3", 0.25], ["Cu", "2b", 0, 0, 0], ["Ge", "2d", "2/3", "1/3", 0.25], ["F", "12i", 0.0296, 0.376, 0.64]], "relaxed_in": "r²SCAN", "before_relaxation": {"source": "a calculated one from the Alexandria database", "space_group": "P-31c", "cell": {"a": 5.136, "c": 9.398}, "sites": [["Li", "2c", "1/3", "2/3", 0.25], ["Cu", "2b", 0, 0, 0], ["Ge", "2d", "2/3", "1/3", 0.25], ["F", "12i", 0.0301, 0.3745, 0.6396]]}}, "values": {"formation_energy_eV_per_atom": -2.437, "energy_above_hull_meV_per_atom": 87, "cohesive_energy_eV_per_atom": 4.06, "band_gap_eV": 0.58, "gap_is_direct": true, "least_direct_gap_eV": 0.58, "density_g_per_cm3": 4.2, "volume_Å3_per_atom": 11.3, "magnetic_order": "none", "dimensions_of_bonding": 3, "is_polar": false, "nearest_neighbours_Å": {"Ge–F": 1.81, "Li–F": 2.01, "Cu–F": 2.24}, "neighbours": {"Li": "6 F at 2.01 Å [LiF₆ octahedron, angles 76 to 97°]", "Cu": "6 F at 2.24 Å [CuF₆ octahedron]", "Ge": "6 F at 1.81 Å [GeF₆ octahedron]", "F": "1 Ge at 1.81 Å, 1 Li at 2.01 Å and 1 Cu at 2.24 Å"}, "shortest_distances_of_other_pairs_Å": {"Li–Ge": 2.91, "Li–Cu": 3.72, "Cu–Ge": 3.72}, "lowest_mixture_of_other_formulas": [{"formula": "Li2GeF6", "space_group": "P4_2/mnm", "share_of_atoms": 0.5, "formation_energy_eV_per_atom": -2.968, "structure_is_from": "the Materials Project"}, {"formula": "CuGeF6", "space_group": "P-1", "share_of_atoms": 0.444, "formation_energy_eV_per_atom": -2.34, "structure_is_by_analogy": true}, {"formula": "Cu", "share_of_atoms": 0.056}], "energy_above_that_mixture_meV_per_atom": 87}, "notes_on_the_results": {"notes": ["With a gap as narrow as this crystal's, r²SCAN can put the wrong valley lowest, as it does in Ge.", "Through its 6 F, Li shares edges with 3 Ge, and corners with 6 Cu. Through its 6 F, Cu shares corners with 6 Li and 6 Ge. Through its 6 F, Ge shares edges with 3 Li, and corners with 6 Cu.", "No lower state came from starting with parallel or opposed spins.", "The band gap is direct, at Γ."]}, "run_times": {"relaxation_and_ground_state": ["The learned potential PET-MAD, first guess at the structure, which DFT may not use (18 atoms): 14 s on 4 vCPUs (Intel Xeon).", "r²SCAN single point, 4 runs (18 atoms): from 8 s (75 k-points, light settings) to 19 s (256 k-points) on 4 vCPUs (Intel Xeon), summing to 56 s.", "r²SCAN relaxation (18 atoms, 144 k-points, 5 steps): 9 s on 16 vCPUs (Intel Xeon).", "r²SCAN single point with band energies (18 atoms, 144 k-points, bands at 72 k-points): 10 s on 16 vCPUs (Intel Xeon).", "r²SCAN single point with band energies (18 atoms, 144 k-points, bands at 3 k-points): 14 s on 4 vCPUs (Intel Xeon).", "Together these used 11 vCPU-minutes."]}}